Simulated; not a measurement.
{"material": "amorphous SiO₂/largely crystalline HfO₂ with an oxide layer of 50% Dy and 50% Zr, at 10.9×10¹⁴ cations/cm²", "family": "thinner and thicker dipole layers between amorphous silica and largely crystalline hafnia", "design": {"dopant": "Dy", "codopant": "Zr", "share": 50, "cations": 12}, "added_cations_1e14_per_cm2": {"Dy": 5.44, "Zr": 5.44}, "method": "Learned potentials made this structure. NEP89 quenched the two films, and PET-MAD relaxed them, and then, with every mass set to 25 u, melted the middle of the stack at 5000 K, held it at 3200 K for 4.5 ps, cooled it to 1400 K in 9 ps and then to 100 K, and relaxed it. r²SCAN in our DFT code at 500 eV (PAW, Γ point, dipole correction) then relaxed it for up to 12 steps, towards 0.12 eV/Å. Atoms tagged 0 stayed where the potentials put them, and those tagged 2 moved as one body. The undoped stacks' and crystalline oxides' values were calculated beforehand in our DFT code, with the same PAW files. A threshold shift is the vacuum step of a blank, which is the same stack with a layer of HfO₂, less this stack's. The learned potential is poor for open 4f shells, so it melted Y in place of Dy, and only the DFT relaxation tells the two apart. There Dy is trivalent, with its 4f electrons held in the core, so their levels are left out of the gap. The blank's layer has as many cations as this one. What HSE06 adds to the blank is taken from a blank with eight. No cell was tested for whether bonds still join the silica to the hafnia.", "check_against_measurements": "At this dose the method failed its check. With La, Al and Y, mean shifts from the blank were 0.37 V off, where predicting no shift gives 0.29, though the three came out in the measured order. From the stack with no layer, which wasn't the check's zero, they were 0.20 V off. The measured values were interpolated or scaled from other doses, and the other elements and quantities are unchecked at this one. Measured with Dy alone, in other stacks: about −0.25 V from a 1 nm cap, of which an unknown share reached the interface (Van Elshocht et al., Journal of Vacuum Science and Technology B 27, 209, 2009). No measured shift was compared for Zr.", "limits": "There is no silicon channel, gate metal or fixed charge, and the layer was put at the interface by hand. The potentials have no explicit long-range electrostatics. PET-MAD's energies favour large dipoles more than r²SCAN's do, so it probably exaggerates differences between layers. The slab's free faces can set its gap. The melt's height is fixed by an assumed volume for each oxide, which the added thickness mostly repeats.", "note": "This is one small glass. Its step scatters from glass to glass by 0.6 to 1.2 V, depending on the layer, so only the mean of many is a prediction. A state's shares are as our DFT code divides it among the atoms, and another division would give other shares.", "caution": "Some of these results are doubtful; see the notes after them.", "zero_of_the_shifts": "The blank only adds HfO₂ to HfO₂, which should shift nothing, yet its vacuum step lies 0.41 ± 0.05 V from that of the stack with no layer, for an unknown cause. So the zero of these shifts is unsure by about that much, and those from the blank were mostly more negative than the measured ones. This layer's mean shift is negative from the blank and positive from the stack with no layer, so the calculation doesn't show which way it moves a threshold.", "threshold_shift_of_all_cells_V": {"mean": -0.297, "standard_error": 0.068, "cells": 128, "mean_from_the_stack_with_no_layer": 0.113}, "r2SCAN": {"vacuum_step_hafnia_less_silica_eV": -1.349, "slab_gap_eV": 4.056, "highest_filled_state_shares": {"O": 0.95, "Si": 0.0, "Hf": 0.05, "Zr": 0.0, "Dy": 0.0}, "lowest_empty_state_shares": {"O": 0.39, "Si": 0.01, "Hf": 0.16, "Zr": 0.41, "Dy": 0.03}, "threshold_shift_V": -0.697, "largest_force_left_eV_per_angstrom": 0.117, "dopants": {"Dy": {"effective_coordination_number": 5.74, "oxygen_bond_angstrom": 2.305, "share_of_its_oxygens_on_Si": 0.39, "share_of_its_oxygens_on_Hf": 0.43}, "Zr": {"effective_coordination_number": 4.97, "oxygen_bond_angstrom": 2.056, "share_of_its_oxygens_on_Si": 0.48, "share_of_its_oxygens_on_Hf": 0.28}}, "Si_O_Si_bridges": 38, "oxygens_on_one_Si": 20, "O_O_bonds": 0}, "structure_from_the_learned_potentials": {"cell_angstrom": [10.5, 10.5, 30.0], "elements": "O O O O Si O O Si O O O Si O O Si O O Si O O O O O O O O O O Si O Si O Si O O Si O Si O O O O Si O Si O O Si O O Si Si Si O O Si O O O O O Si Si O Si Si O Si Si Si O O O O O O O O O O Hf Hf Hf Hf Hf O Hf O O Hf Hf O O O O O O O O Hf O O O Hf Hf O Hf O O Hf Hf O Hf O O Hf O O O O O O Hf O O Hf Hf Hf O O Hf Hf Hf O Hf O O O O O O O O O O Zr O O O O Zr O Dy Dy Dy O O Zr Dy O O O Dy O O O Dy O O O O Zr Zr O Zr O O", "tags": "010000101011000010001100101101100111011101101010101010001111111000110110212121212221211122121222221122121221111222212111122112112111222211111221111111111111111111111111111111111", "positions_angstrom": [[1.927, 1.31, 7.459], [4.831, 8.301, 15.459], [3.949, 4.829, 5.688], [0.362, 1.265, 5.338], [1.901, 1.433, 5.826], [4.692, 8.739, 5.204], [6.096, 6.394, 11.484], [2.369, 4.428, 5.818], [5.966, 8.843, 11.94], [0.579, 6.617, 7.262], [1.789, 3.933, 14.258], [6.895, 4.989, 11.46], [9.398, 4.539, 7.039], [5.057, 4.369, 7.888], [8.849, 8.543, 5.884], [2.846, 0.21, 5.312], [10.164, 10.459, 11.452], [0.757, 1.27, 8.575], [10.086, 7.746, 5.162], [2.122, 8.178, 5.683], [0.101, 3.773, 12.02], [2.808, 2.953, 16.699], [7.41, 8.107, 5.251], [7.438, 3.297, 8.264], [5.091, 2.22, 9.137], [5.612, 6.641, 6.497], [4.95, 7.941, 9.467], [1.398, 8.502, 11.513], [5.364, 5.053, 6.458], [0.219, 3.414, 16.175], [2.844, 4.954, 13.425], [6.166, 9.104, 7.322], [8.04, 3.655, 6.787], [0.994, 2.329, 9.741], [10.434, 4.887, 9.387], [8.606, 8.638, 9.028], [9.86, 1.13, 7.771], [1.628, 10.24, 14.535], [3.882, 1.357, 11.371], [8.929, 2.708, 10.367], [2.357, 2.89, 5.264], [8.246, 10.188, 9.429], [6.084, 7.795, 10.654], [6.804, 4.389, 5.976], [9.714, 4.12, 10.672], [1.598, 4.3, 7.273], [10.244, 7.483, 13.464], [5.981, 8.136, 6.014], [8.805, 1.378, 13.157], [1.528, 5.65, 5.063], [5.102, 1.168, 10.347], [9.491, 1.085, 6.184], [5.965, 3.524, 8.886], [8.904, 10.156, 5.732], [3.611, 9.394, 7.51], [0.962, 7.053, 5.744], [3.455, 3.847, 12.428], [9.986, 8.283, 9.81], [7.458, 7.773, 9.781], [1.1, 10.29, 9.331], [6.152, 4.178, 10.311], [9.057, 0.448, 14.488], [1.242, 7.694, 12.905], [8.875, 8.168, 7.458], [4.966, 9.235, 8.401], [0.256, 5.11, 7.777], [2.01, 6.253, 12.87], [1.758, 3.859, 15.908], [3.306, 9.262, 5.91], [0.44, 9.388, 10.505], [5.195, 10.338, 9.504], [8.444, 2.309, 5.964], [2.498, 6.682, 24.875], [1.375, 1.36, 18.592], [2.494, 1.433, 24.878], [4.837, 2.184, 18.327], [5.996, 9.122, 24.933], [6.156, 5.572, 16.642], [4.243, 1.472, 22.923], [1.395, 8.006, 16.99], [9.496, 5.311, 23.403], [4.246, 2.725, 24.508], [0.747, 7.974, 24.505], [1.448, 9.864, 17.92], [7.745, 7.975, 24.505], [8.244, 8.21, 19.864], [1.111, 7.871, 21.061], [1.647, 4.523, 18.578], [7.745, 1.475, 22.923], [0.746, 2.724, 24.506], [0.839, 1.145, 20.688], [2.497, 9.122, 24.937], [1.975, 5.477, 16.167], [0.748, 4.196, 23.117], [0.742, 1.473, 22.921], [2.496, 3.874, 24.935], [9.495, 6.679, 24.875], [7.743, 6.724, 22.921], [6.318, 9.711, 17.598], [4.229, 9.663, 20.412], [5.994, 6.681, 24.875], [9.496, 3.87, 24.928], [1.985, 2.907, 20.586], [2.498, 0.061, 23.408], [0.719, 6.149, 17.648], [5.996, 1.432, 24.878], [5.996, 5.311, 23.404], [8.079, 0.803, 18.926], [9.43, 5.476, 21.264], [7.762, 6.481, 20.702], [2.959, 3.005, 18.773], [7.746, 9.448, 23.117], [5.996, 0.061, 23.408], [9.497, 9.119, 24.929], [5.997, 3.873, 24.932], [6.136, 3.7, 18.913], [4.244, 6.722, 22.918], [9.502, 0.346, 21.335], [5.99, 0.058, 21.137], [9.965, 10.137, 17.497], [5.237, 7.842, 19.921], [4.246, 4.195, 23.118], [4.246, 7.973, 24.505], [8.955, 1.58, 15.618], [9.854, 6.254, 16.123], [7.746, 2.725, 24.506], [7.666, 1.201, 20.82], [8.24, 9.394, 18.252], [4.246, 9.446, 23.119], [2.283, 5.557, 21.282], [0.524, 4.454, 20.285], [4.174, 6.235, 20.713], [9.498, 0.06, 23.406], [0.75, 9.447, 23.119], [2.496, 5.31, 23.405], [7.746, 4.197, 23.116], [6.873, 2.952, 20.501], [5.996, 5.62, 21.342], [4.289, 4.567, 19.428], [0.835, 9.503, 19.873], [6.556, 4.16, 12.825], [9.496, 1.428, 24.878], [0.745, 6.722, 22.921], [0.67, 6.771, 19.584], [5.325, 3.174, 15.026], [8.919, 7.702, 14.971], [2.368, 10.385, 16.01], [3.556, 9.998, 18.553], [7.173, 7.188, 14.281], [8.017, 9.662, 14.549], [6.057, 9.017, 13.957], [9.705, 5.026, 18.491], [9.577, 2.076, 17.762], [9.582, 3.387, 14.19], [5.762, 7.499, 17.716], [7.7, 3.377, 17.661], [1.955, 0.913, 13.515], [8.208, 5.3, 17.112], [4.738, 0.516, 16.75], [10.473, 10.1, 14.657], [8.083, 4.59, 15.11], [7.058, 5.694, 18.976], [1.86, 2.25, 11.723], [9.991, 2.686, 20.075], [5.376, 0.335, 14.45], [8.039, 7.729, 16.993], [5.161, 2.22, 13.113], [3.722, 6.943, 17.569], [2.05, 8.633, 14.077], [8.496, 5.111, 11.218], [3.961, 5.703, 14.398], [6.028, 4.923, 14.75], [8.459, 0.952, 10.984], [2.637, 0.184, 21.284], [3.097, 7.264, 15.825], [6.408, 1.316, 11.353], [3.02, 8.053, 20.923]]}, "structure_after_r2SCAN": {"cell_angstrom": [10.5, 10.5, 30.0], "elements": "O O O O Si O O Si O O O Si O O Si O O Si O O O O O O O O O O Si O Si O Si O O Si O Si O O O O Si O Si O O Si O O Si Si Si O O Si O O O O O Si Si O Si Si O Si Si Si O O O O O O O O O O Hf Hf Hf Hf Hf O Hf O O Hf Hf O O O O O O O O Hf O O O Hf Hf O Hf O O Hf Hf O Hf O O Hf O O O O O O Hf O O Hf Hf Hf O O Hf Hf Hf O Hf O O O O O O O O O O Zr O O O O Zr O Dy Dy Dy O O Zr Dy O O O Dy O O O Dy O O O O Zr Zr O Zr O O", "tags": "010000101011000010001100101101100111011101101010101010001111111000110110212121212221211122121222221122121221111222212111122112112111222211111221111111111111111111111111111111111", "positions_angstrom": [[1.927, 1.31, 7.459], [4.906, 8.581, 15.203], [3.949, 4.829, 5.688], [0.362, 1.265, 5.338], [1.901, 1.433, 5.826], [4.692, 8.739, 5.204], [6.024, 6.389, 11.416], [2.369, 4.428, 5.818], [5.893, 8.896, 11.786], [0.579, 6.617, 7.262], [2.062, 4.224, 13.947], [6.882, 5.03, 11.379], [9.398, 4.539, 7.039], [5.057, 4.369, 7.888], [8.849, 8.543, 5.884], [2.846, 0.21, 5.312], [9.987, 10.346, 11.415], [0.757, 1.27, 8.575], [10.086, 7.746, 5.162], [2.122, 8.178, 5.683], [0.107, 4.035, 11.924], [2.828, 3.472, 16.438], [7.41, 8.107, 5.251], [7.438, 3.297, 8.264], [5.172, 2.13, 8.979], [5.612, 6.641, 6.497], [4.933, 7.893, 9.386], [1.546, 8.676, 11.303], [5.364, 5.053, 6.458], [0.236, 3.889, 15.741], [3.102, 5.281, 13.193], [6.166, 9.104, 7.322], [8.04, 3.655, 6.787], [1.008, 2.343, 9.726], [10.489, 4.981, 9.369], [8.584, 8.627, 9.008], [9.86, 1.13, 7.771], [1.589, 10.595, 14.244], [3.944, 1.606, 11.28], [8.971, 2.834, 10.263], [2.357, 2.89, 5.264], [8.204, 10.184, 9.328], [6.046, 7.79, 10.583], [6.804, 4.389, 5.976], [9.692, 4.25, 10.591], [1.598, 4.3, 7.273], [10.376, 7.711, 13.203], [5.981, 8.136, 6.014], [8.843, 1.715, 12.868], [1.528, 5.65, 5.063], [5.118, 1.186, 10.275], [9.491, 1.085, 6.184], [5.964, 3.5, 8.861], [8.904, 10.156, 5.732], [3.611, 9.394, 7.51], [0.962, 7.053, 5.744], [3.726, 4.214, 12.167], [9.962, 8.251, 9.782], [7.437, 7.755, 9.748], [1.017, 10.306, 9.274], [6.117, 4.069, 10.346], [9.062, 0.841, 14.223], [1.383, 7.954, 12.722], [8.875, 8.168, 7.458], [4.966, 9.235, 8.401], [0.256, 5.11, 7.777], [2.256, 6.587, 12.703], [1.786, 4.305, 15.558], [3.306, 9.262, 5.91], [0.379, 9.407, 10.435], [5.074, 10.288, 9.562], [8.444, 2.309, 5.964], [2.479, 7.408, 24.474], [1.34, 1.981, 18.243], [2.475, 2.159, 24.477], [4.886, 2.849, 18.047], [5.977, 9.848, 24.532], [6.099, 5.964, 16.471], [4.224, 2.198, 22.522], [1.504, 8.571, 16.667], [9.478, 6.037, 23.002], [4.227, 3.452, 24.106], [0.728, 8.7, 24.104], [1.482, 10.48, 17.559], [7.726, 8.701, 24.104], [8.222, 8.927, 19.481], [1.113, 8.511, 20.662], [1.693, 5.143, 18.253], [7.726, 2.201, 22.522], [0.727, 3.45, 24.105], [0.824, 1.775, 20.303], [2.478, 9.849, 24.536], [1.962, 5.942, 15.764], [0.729, 4.922, 22.716], [0.723, 2.2, 22.52], [2.478, 4.6, 24.534], [9.476, 7.405, 24.474], [7.724, 7.45, 22.519], [6.312, 10.333, 17.148], [4.232, 10.351, 20.016], [5.975, 7.407, 24.474], [9.477, 4.596, 24.527], [1.958, 3.56, 20.258], [2.48, 0.787, 23.007], [0.794, 6.735, 17.31], [5.977, 2.158, 24.477], [5.977, 6.037, 23.003], [8.073, 1.425, 18.533], [9.417, 6.193, 20.871], [7.741, 7.221, 20.351], [2.996, 3.644, 18.5], [7.727, 10.174, 22.716], [5.977, 0.787, 23.006], [9.478, 9.845, 24.528], [5.978, 4.599, 24.531], [6.152, 4.392, 18.544], [4.225, 7.448, 22.517], [9.485, 1.013, 20.947], [5.976, 0.762, 20.746], [9.999, 10.714, 17.143], [5.253, 8.537, 19.524], [4.227, 4.922, 22.717], [4.227, 8.699, 24.104], [8.954, 2.016, 15.311], [9.902, 6.842, 15.844], [7.728, 3.452, 24.105], [7.663, 1.887, 20.414], [8.231, 10.035, 17.83], [4.227, 10.172, 22.718], [2.261, 6.276, 20.884], [0.497, 5.089, 19.932], [4.158, 6.932, 20.292], [9.479, 0.787, 23.004], [0.731, 10.173, 22.718], [2.478, 6.036, 23.004], [7.727, 4.923, 22.715], [6.915, 3.654, 20.13], [5.975, 6.347, 20.951], [4.295, 5.216, 19.104], [0.838, 10.145, 19.515], [6.749, 4.238, 12.8], [9.477, 2.155, 24.477], [0.726, 7.448, 22.52], [0.628, 7.42, 19.19], [5.387, 3.267, 14.991], [9.045, 8.242, 14.635], [2.334, 10.95, 15.653], [3.57, 10.705, 18.168], [7.329, 7.632, 14.011], [7.98, 10.119, 14.287], [6.076, 9.314, 13.729], [9.779, 5.574, 18.142], [9.602, 2.689, 17.442], [9.419, 3.771, 13.89], [5.786, 8.1, 17.372], [7.758, 3.999, 17.38], [1.81, 1.212, 13.147], [8.27, 5.947, 16.848], [4.786, 1.304, 16.363], [10.425, 10.384, 14.4], [8.1, 5.085, 14.931], [7.128, 6.392, 18.641], [1.991, 2.689, 11.606], [9.965, 3.327, 19.716], [5.33, 0.648, 14.159], [8.034, 8.269, 16.666], [5.29, 2.454, 12.899], [3.718, 7.404, 17.345], [2.095, 9.0, 13.866], [8.451, 5.238, 11.059], [4.177, 5.981, 14.218], [6.055, 5.073, 14.713], [8.494, 1.034, 10.801], [2.643, 0.874, 20.883], [3.166, 7.658, 15.558], [6.454, 1.309, 11.247], [3.014, 8.739, 20.492]]}, "notes_on_the_results": {"known_limit": "Where our DFT code holds a lanthanide's 4f shell in the core, it uses pslibrary's PAW files with an added f projector. That projector was set by agreement with VASP, so a repeat in VASP isn't wholly independent. "}, "run_times": ["melt and quench of 2 cells with the learned potential PET-MAD, 64 runs (177 atoms): 2,281 to 5,021 s each on 4 vCPUs (AMD EPYC, Intel Xeon).", "r²SCAN relaxation in our DFT code, 128 runs (177 atoms): 111 to 1,542 s each on 16 vCPUs (AMD EPYC, Intel Xeon).", "HSE06 single point in our DFT code, 4 runs (177 atoms): 526 to 774 s each on 16 vCPUs (AMD EPYC)."]}